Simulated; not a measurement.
{"formula": "BaWO4", "space_group": "I4_1/a", "property": "relaxed structure and ground state", "method": {"name": "PBE0", "program": "dft", "in_general": "The crystal is relaxed with density functional theory in a plane-wave PAW code, using PBE0, a hybrid functional with a quarter of exact exchange, with spin. DFT starts from a learned potential's guess (PET-MAD or PET-OMat) where that lies near the starting structure, and from the starting structure too where the guess goes far. A few collinear magnetic orders are tried wherever a moment survives, and the relaxation keeps the starting symmetry unless such an order lowers it. All this is at 0 K, for perfectly ordered crystals, without zero-point energy, spin–orbit coupling, a Hubbard U or long-range dispersion forces. Here r²SCAN relaxes each crystal first and searches its magnetic orders. PBE0 then relaxes it again on a coarser k-mesh, and its energy is corrected to the usual mesh by the change that r²SCAN shows between the two. In HSE06, where we tested it, that leaves an error of about 2 meV per atom in an insulator, and up to 20 in a metal. Where both functionals give a crystal no moments and a gap of over 0.15 eV, and r²SCAN shows that the coarser mesh displaces its structure, that is corrected in the same way."}, "values": {"volume_Å3_per_atom": 16.93, "density_g_per_cm3": 6.3, "formation_energy_eV_per_atom": -2.704, "band_gap_eV": 7.19, "least_direct_gap_eV": 7.24, "magnetic_order": "none"}, "structure": {"origin_choice": 2, "cell": {"a": 5.654, "c": 12.707}, "sites": [["Ba", "4a", 0, 0.25, 0.125], ["W", "4b", 0, 0.25, 0.625], ["O", "16f", 0.1233, 0.0203, 0.703]], "relaxed_in": "PBE0", "starting_structure": "a calculated one from the Materials Project", "before_relaxation": {"space_group": "I4_1/a", "origin_choice": 2, "cell": {"a": 5.667, "c": 12.739}, "sites": [["Ba", "4a", 0, 0.25, 0.125], ["W", "4b", 0, 0.25, 0.625], ["O", "16f", 0.1255, 0.0193, 0.7036]]}}, "notes_on_the_results": {"notes": ["Relaxed BaWO₄: space group I4_1/a, 12 atoms in the primitive cell, 16.93 Å³ per atom, 6.30 g/cm³", "Neighbours: Ba has 8 O (4 at 2.76 and 4 at 2.80 Å) [BaO₈ triangular dodecahedron]. W has 4 O at 1.78 Å [WO₄ tetrahedron]. O has 1 W at 1.78 Å and 2 Ba at 2.76 and 2.80 Å. The shortest Ba–W distance is 4.00 Å.", "Formation energy: −2.704 eV per atom, from bcc Ba (space group Im-3m), bcc W (space group Im-3m) and O₂ molecules.", "Magnetism: no moments.", "r²SCAN had relaxed the crystal to 16.84 Å³ per atom.", "Band gap (PBE0): 7.19 eV, indirect, from Γ to the zone-boundary point k = (0, 0, 1). The least direct gap is 7.24 eV, at Γ. On this structure r²SCAN's gap is 5.33 eV, and its least direct gap is 5.36 eV. Here k is in the reciprocal axes of the conventional cell."]}, "run_times": {"this_calculation": ["r²SCAN single point, 2 runs (12 atoms): 15 s (4×4×4 k-mesh, spin-polarised) and 16 s (200 k-points) on 16 vCPUs (Intel Xeon).", "r²SCAN single point, 2 runs (12 atoms): 6 s (16 k-points) and 18 s (200 k-points) on 4 vCPUs (Intel Xeon).", "r²SCAN relaxation (12 atoms, 4×4×4 k-mesh, 4 steps): 15 s on 4 vCPUs (Intel Xeon 6975P-C).", "PBE0 relaxation (12 atoms, 16 k-points, 5 steps): 2.5 min on 16 vCPUs (Intel Xeon).", "r²SCAN single point with band energies, 2 runs (12 atoms, 4×4×4 k-mesh): 13 s (bands at 6 k-points) and 20 s (bands at 44 k-points) on 4 vCPUs (Intel Xeon).", "PBE0 single point with band energies (12 atoms, 32 k-points, bands at 3 k-points): 32 s on 16 vCPUs (Intel Xeon).", "Together these used 61 vCPU-minutes."]}}